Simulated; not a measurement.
{"formula": "YIrO4", "space_group": "P2_1/c", "property": "band gap", "method": {"name": "HSE06, without phonons or spin–orbit coupling", "program": "dft", "known_error": "In our one test on a magnet of a 4d or 5d metal HSE06's gap was about 2 eV wider than the measured one, and in 44 magnetic insulators of 3d metals it missed by 0.7 eV on average."}, "notes": ["HSE06's band edges were sought on its k-mesh, at points where the ground state's bands lie at or near their edges, and where its own levels pointed to a narrower gap. So a place that symmetry doesn't fix is usually taken from those bands, and is only rough.", "HSE06 with spin–orbit coupling isn't set up here for magnets.", "Spin–orbit coupling, which is left out, may change this gap.", "An atomic sphere holds only a third to three quarters of a 4d or 5d ion's spin.", "Coordinates of k are in the reciprocal axes of the conventional cell.", "The remaining notes are on the crystal's structure and ground state.", "The ground state's two gaps alone don't show whether spin–orbit coupling has inverted the bands.", "The magnetic orders were compared without spin–orbit coupling, which is strong on Ir, and can change which is lowest.", "r²SCAN can choose the wrong magnetic order, or give one to a crystal that really has none."], "caution": "Some of these results are doubtful; see the notes after them.", "values": {"band_gap_eV": 1.19, "gap_type": "indirect", "valence_top_at": "near k = (0.5, 0.33, −0.33)", "conduction_bottom_at": "near k = (0.26, 0, −0.51)", "least_direct_gap_eV": 1.28, "least_direct_gap_at": "near k = (0.53, 0.25, −0.44)", "band_gap_with_spin_orbit_eV": null, "sizes_of_the_largest_moments_within_atomic_spheres_μB": {"Ir": 0.83, "O": 0.31}}, "structure": {"cell": {"a": 7.523, "b": 5.334, "c": 7.336, "beta": 98.94}, "sites": [["Y", "4e", 0.1524, 0.2204, 0.392], ["Ir", "4e", 0.338, 0.7292, 0.1994], ["O", "4e", 0.1121, 0.5257, 0.1763], ["O", "4e", 0.1873, 0.0123, 0.1205], ["O", "4e", 0.3327, 0.6228, 0.9445], ["O", "4e", 0.4399, 0.0976, 0.8049]], "relaxed_in": "r²SCAN", "starting_structure": "a calculated one from the Alexandria database"}, "ground_state": {"method": "r²SCAN", "program": "dft", "energy_above_hull_meV_per_atom": 11, "band_gap_eV": 0.18, "band_gap_with_spin_orbit_eV": 0.11, "magnetic_order": "antiferromagnetic"}, "notes_on_the_results": {"notes": ["HSE06 can hold up moments and open a false gap in a compound of a 4d or 5d metal that is really a metal, as many ruthenates and molybdates are.", "The remaining notes are on the crystal's structure and ground state.", "By the formula's charges, its Ir has four 5d electrons, and in an octahedron spin–orbit coupling usually leaves such an ion with no moment (J = 0). So the real crystal may well have no moments on Ir, and no order of them. In our tests K₂OsBr₆ and Ba₂YIrO₆ kept their moments even with the coupling, though both are really non-magnetic (Warzanowski et al., doi:10.1103/PhysRevB.108.125120, 2023; and Hammerath et al., arXiv:1707.06027, 2017)."]}, "run_times": {"this_property": ["HSE06 single point with band energies, 2 runs (24 atoms, 24 k-points, spin-polarised): 5.7 min (bands at 14 k-points) and 11 min (bands at 4 k-points) on 16 vCPUs."]}}